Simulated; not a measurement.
{"formula": "ScPd5Zn4", "space_group": "P4/mmm", "property": "relaxed structure and formation energy", "method": {"name": "r²SCAN", "program": "dft", "known_error": "On alloys and other crystals with few anions or none in our tests, it missed measured formation enthalpies by 0.05 eV per atom and volumes by 1.5% on average. Its competing phases and elements may have used any of our builds. Put on one zero, their energies agreed within 0.13 meV per atom in nine of ten, but about one magnetic run in fifty ended in another state."}, "notes": ["A learned potential took the relaxation's first steps, and DFT finished it. No distortion of lower symmetry was looked for, except any that an order of spins or orbitals brings, so the crystal may be unstable against one.", "The hull is built from a list of measured and predicted phases of these elements, in the same method. Most of those were relaxed by a learned potential and then loosely by DFT, which in a few left the potential's cell as it was.", "In our tests the cohesive energies of 22 transition metals missed by 0.4 eV per atom on average, and a compound carries its elements' errors in proportion.", "The states at the Fermi level are averaged over about 0.1 eV.", "A label such as Pd1 counts that element's sites, in the structure's order.", "The formation energy is relative to hcp Sc (ferromagnetic in r²SCAN, unlike the real metal; the moments lower that metal by about 40 meV per Sc atom), fcc Pd (ferromagnetic in r²SCAN, unlike the real metal; the moments lower that metal by about 10 meV per Pd atom) and hcp Zn.", "Our list of phases has no other structure of this formula, so none was compared."], "structure": {"cell": {"a": 3.185, "c": 14.486}, "sites": [["Sc", "1a", 0, 0, 0], ["Pd", "1d", 0.5, 0.5, 0.5], ["Pd", "2h", 0.5, 0.5, 0.1092], ["Pd", "2h", 0.5, 0.5, 0.3046], ["Zn", "2g", 0, 0, 0.2101], ["Zn", "2g", 0, 0, 0.4025]], "relaxed_in": "r²SCAN", "before_relaxation": {"source": "a calculated one from the Alexandria database", "space_group": "P4/mmm", "cell": {"a": 3.149, "c": 15.29}, "sites": [["Sc", "1a", 0, 0, 0], ["Pd", "1d", 0.5, 0.5, 0.5], ["Pd", "2h", 0.5, 0.5, 0.1108], ["Pd", "2h", 0.5, 0.5, 0.3058], ["Zn", "2g", 0, 0, 0.2094], ["Zn", "2g", 0, 0, 0.4031]]}}, "values": {"formation_energy_eV_per_atom": -0.648, "energy_above_hull_meV_per_atom": 34, "cohesive_energy_eV_per_atom": 3.69, "band_gap_eV": 0.0, "states_at_fermi_level_per_eV_per_atom": 0.29, "unenhanced_sommerfeld_coefficient_mJ_per_K2_per_mol_of_atoms": 0.67, "density_g_per_cm3": 9.47, "volume_Å3_per_atom": 14.7, "magnetic_order": "none", "dimensions_of_bonding": 3, "is_polar": false, "nearest_neighbours_Å": {"Pd–Zn": 2.64, "Sc–Pd": 2.75}, "neighbours": {"Sc": "8 Pd at 2.75 Å, 2 Zn at 3.04 Å and 4 Sc at 3.19 Å", "Pd1": "8 Zn at 2.66 Å and 2 Pd at 2.83 Å", "Pd2": "4 Zn at 2.68 Å, 4 Sc at 2.75 Å and 6 Pd (1 at 2.83, 1 at 3.16 and 4 at 3.19 Å)", "Pd3": "8 Zn (4 at 2.64 and 4 at 2.66 Å) and 2 Pd at 2.83 Å", "Zn1": "8 Pd (4 at 2.64 and 4 at 2.68 Å), 1 Zn at 2.79 Å and 1 Sc at 3.04 Å", "Zn2": "8 Pd at 2.66 Å and 2 Zn at 2.79 and 2.82 Å"}, "lowest_mixture_of_other_formulas": [{"formula": "PdZn", "space_group": "P4/mmm", "share_of_atoms": 0.6, "formation_energy_eV_per_atom": -0.596, "structure_is_from": "the Materials Project"}, {"formula": "ScPd2Zn", "space_group": "I4/mmm", "share_of_atoms": 0.4, "formation_energy_eV_per_atom": -0.81, "structure_is_from": "OQMD"}], "energy_above_that_mixture_meV_per_atom": 34}, "notes_on_the_results": {"notes": ["No lower state came from starting with parallel spins."]}, "run_times": {"relaxation_and_ground_state": ["The learned potential PET-MAD, first guess at the structure, which DFT may not use (10 atoms): 14 s on 4 vCPUs (AMD EPYC).", "r²SCAN single point, 5 runs (10 atoms): from 11 s (64 k-points, spin-polarised) to 22 s (676 k-points) on 4 vCPUs (AMD EPYC), summing to 77 s.", "r²SCAN relaxation (10 atoms, 288 k-points, 8 steps): 10 s on 16 vCPUs (AMD EPYC).", "r²SCAN single point with band energies (10 atoms, 288 k-points, bands at 162 k-points): 10 s on 16 vCPUs (AMD EPYC).", "Together these used 11 vCPU-minutes."]}}